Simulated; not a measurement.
{"formula": "RbIn2PuI6", "space_group": "R3", "property": "relaxed structure and formation energy", "method": {"name": "r²SCAN+rVV10", "program": "dft", "known_error": "On compounds of Pa to Cm in our tests, with or without rVV10, it missed over 50 measured formation enthalpies by 0.07 to 0.08 eV per atom and 147 volumes by 2.2% on average."}, "notes": ["A learned potential took the relaxation's first steps, and DFT finished it. No distortion of lower symmetry was looked for, except any that an order of spins or orbitals brings, so the crystal may be unstable against one.", "The values with spin–orbit coupling rest on a further run, with no atom moved and the spins started along c. All the others leave it out. With Pa to Cm we haven't tested the coupling's effect on the formation energy against measurement, and it can differ much between functionals and between programs.", "The hull is built from a list of measured and predicted phases of these elements, in the same method. Most of those were relaxed by a learned potential and then loosely by DFT, which in a few left the potential's cell as it was.", "In our tests the cohesive energies of Th to Cm missed by up to 1 eV per atom.", "The density takes Pu's mass number as 244.", "A label such as In1 counts that element's sites, in the structure's order.", "The formation energy is relative to bcc Rb, fcc In, distorted δ-Pu (not its usual form, antiferromagnetic in r²SCAN+rVV10, unlike the real metal) and solid I₂.", "Our list of phases has no other structure of this formula, so none was compared.", "A partly filled 5f shell has several states in r²SCAN, and a calculation can end in one that is up to 0.1 eV per atom above the lowest, with another gap and another ranking of the magnetic orders.", "The moments on plutonium are the spins alone, without the orbital moment, which opposes the spin and is usually as large or larger. The real moments on plutonium, and their order, may be quite different, or they may vanish. With five 5f electrons plutonium's real moment is about 1 μB at most, and with six it is zero, so a larger spin here doesn't mean a larger real moment.", "Plutonium has no stable isotope, so this crystal is radioactive.", "Its gap is called direct or indirect in the zone of the magnetic cell, which is twice as large as the crystal's primitive cell and folds its bands. r²SCAN puts the filled 5f levels of plutonium too high and the empty ones too low, so the real gap may be much wider than r²SCAN's, as it was by 1.5 to 2 eV in our tests of three dioxides.", "r²SCAN+rVV10 can choose the wrong magnetic order, or give one to a crystal that really has none."], "caution": "Some of these results are doubtful; see the notes after them.", "values": {"formation_energy_eV_per_atom": -1.069, "energy_above_hull_meV_per_atom": 67, "cohesive_energy_eV_per_atom": 2.92, "band_gap_eV": 0.75, "gap_is_direct": false, "least_direct_gap_eV": 0.77, "density_g_per_cm3": 4.7, "volume_Å3_per_atom": 46.65, "magnetic_order": "antiferromagnetic", "kind_of_order_is_decided_in_this_method": false, "net_moment_μB_per_formula_unit": 0.0, "formation_energy_with_spin_orbit_eV_per_atom": -1.041, "band_gap_with_spin_orbit_eV": 0.83, "dimensions_of_bonding": 3, "is_polar": true, "nearest_neighbours_Å": {"Pu–I": 3.09, "In–I": 3.39, "Rb–I": 3.54}, "neighbours": {"Rb": "6 I (3 at 3.54 and 3 at 3.67 Å) [RbI₆ octahedron, angles 79 to 110°]", "In1": "6 I (3 at 3.39 and 3 at 3.46 Å) [InI₆ octahedron, angles 76 to 99°]", "In2": "6 I (3 at 3.42 and 3 at 3.49 Å) [InI₆ octahedron, angles 76 to 110°]", "Pu": "6 I (3 at 3.09 and 3 at 3.13 Å) [PuI₆ octahedron, angles 84 to 99°]", "I1": "1 Pu at 3.09 Å, 2 In at 3.46 and 3.49 Å and 1 Rb at 3.67 Å", "I2": "1 Pu at 3.13 Å, 2 In at 3.39 and 3.42 Å and 1 Rb at 3.54 Å"}, "lowest_mixture_of_other_formulas": [{"formula": "InI", "space_group": "Cmcm", "share_of_atoms": 0.4, "formation_energy_eV_per_atom": -0.522, "structure_is_from": "the Materials Project"}, {"formula": "Rb2PuI5", "space_group": "Pnma", "share_of_atoms": 0.4, "formation_energy_eV_per_atom": -1.611, "structure_is_by_analogy": true}, {"formula": "PuI3", "space_group": "Cmcm", "share_of_atoms": 0.2, "formation_energy_eV_per_atom": -1.414, "structure_is_from": "the Materials Project"}], "energy_above_that_mixture_meV_per_atom": 67}, "structure": {"cell": {"a": 8.638, "c": 21.655}, "sites": [["Rb", "3a", 0, 0, 0], ["In", "3a", 0, 0, 0.2022], ["In", "3a", 0, 0, 0.724], ["Pu", "3a", 0, 0, 0.5214], ["I", "9b", 0.0577, 0.3505, 0.1093], ["I", "9b", 0.0714, 0.7003, 0.2794]], "relaxed_in": "r²SCAN+rVV10", "before_relaxation": {"source": "a calculated one from the Alexandria database", "space_group": "R3", "cell": {"a": 8.654, "c": 23.13}, "sites": [["Rb", "3a", 0, 0, 0], ["In", "3a", 0, 0, 0.1936], ["In", "3a", 0, 0, 0.7066], ["Pu", "3a", 0, 0, 0.5136], ["I", "9b", 0.0476, 0.3539, 0.1066], ["I", "9b", 0.0674, 0.6939, 0.2663]]}}, "notes_on_the_results": {"notes": ["Its opposed spins lie so far apart that its lead over parallel ones probably comes from another filling of the orbitals, and not from their coupling, so the kind of order isn't decided.", "Through its 6 I, In1 shares edges with 3 Pu, and corners with 6 In (In–I–In 116 to 143°). Through its 6 I, In2 shares a face with 1 Pu, and corners with 6 In (In–I–In 116 to 143°) and 3 Pu. Through its 6 I, Pu shares a face with 1 In, edges with 3 In, and corners with 3 In. That count leaves out Rb.", "In its magnetic order, a distortion strains the crystal by up to 1.2% and shifts atoms by up to 0.05 Å, which is averaged out in the structure that is given.", "Spin–orbit coupling changes the gap by at most a third, and on average narrows the direct gaps by under a third of the least one, so the bands are taken not to be inverted by it. Its band edges weren't searched for again with spin–orbit coupling, so its gap with that may be too wide."]}, "run_times": {"relaxation_and_ground_state": ["The learned potential PET-OMat, first guess at the structure, which DFT may not use (10 atoms): 11 s on 4 vCPUs (Intel Xeon).", "r²SCAN+rVV10 single point, 3 runs (10 atoms, spin-polarised): from 75 s (3×3×3 k-mesh, light settings) to 4.3 min (25 k-points) on 4 vCPUs (Intel Xeon), summing to 7.0 min.", "r²SCAN+rVV10 single point, 4 runs (spin-polarised): from 49 s to 6.7 min (both of those: 20 atoms, 16 k-points, light settings) on 16 vCPUs (Intel Xeon), summing to 12 min.", "r²SCAN+rVV10 relaxation, 5 runs (spin-polarised): from 2.1 min (10 atoms, 98 k-points, 2 steps) to 46 min (20 atoms, 24 k-points, 16 steps) on 16 vCPUs, summing to 72 min.", "r²SCAN+rVV10 single point with band energies, 3 runs (20 atoms, spin-polarised): from 5.7 min (18 k-points, bands at 10 k-points) to 37 min (54 k-points, bands at 43 k-points) on 16 vCPUs, summing to 79 min.", "r²SCAN+rVV10+SOC single point with band energies (20 atoms, 18 k-points, bands at 10 k-points): 28 min on 16 vCPUs (Intel Xeon).", "Together these used 51 vCPU-hours."]}}